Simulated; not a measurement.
{"formula": "AuSeBr", "space_group": "Pnma", "property": "effective masses", "method": {"name": "r²SCAN+rVV10 without spin–orbit coupling or phonons, as the bare bands' conductivity masses, averaged over each edge's carriers at 300 K", "program": "The DFT code and BoltzTraP2 26.3.1", "known_error": "In our tests against HSE06 with spin–orbit coupling, r²SCAN's mean masses were 8% off for the electrons of 12 semiconductors and 13% off for the holes of nine, which were mostly too light."}, "notes": ["A carrier's mass is the harmonic mean over directions.", "The distance to the next band is the least at one k-point, among the states within 0.1 eV of the edge.", "Coordinates of k are in the reciprocal axes of the conventional cell."], "caution": "The crystal's structure or ground state is in some doubt; see the notes after the results.", "structure": {"cell": {"a": 6.8, "b": 12.202, "c": 7.477}, "sites": [["Au", "4c", 0.0855, 0.25, 0.1415], ["Au", "4c", 0.3328, 0.25, 0.7496], ["Se", "8d", 0.0825, 0.1236, 0.8842], ["Br", "8d", 0.0859, 0.1034, 0.3726]], "relaxed_in": "r²SCAN+rVV10", "starting_structure": "a measured one from the Crystallography Open Database"}, "values": {"electron_mass_mₑ": 0.58, "electron_masses_by_direction_mₑ": {"along c": 0.33, "along b": 0.68, "along a": 1.6}, "electron_density_of_states_mass_mₑ": 1.1, "effective_density_of_conduction_states_at_300_K_per_cm3": 2.9e+19, "conduction_bottom_at": "near k = (0, 0, 0.47)", "distance_to_the_next_conduction_band_eV": 0.0, "hole_mass_mₑ": 0.46, "hole_masses_by_direction_mₑ": {"along b": 0.29, "along c": 0.57, "along a": 0.77}, "hole_density_of_states_mass_mₑ": 0.47, "effective_density_of_valence_states_at_300_K_per_cm3": 8e+18, "valence_top_at": "Γ", "distance_to_the_next_valence_band_eV": 0.3}, "ground_state": {"method": "r²SCAN+rVV10", "program": "dft", "energy_above_hull_meV_per_atom": 0, "magnetic_order": "none"}, "notes_on_the_results": {"notes": ["The remaining notes are on the crystal's structure and ground state.", "In our tests on compounds of Rh, Ir, Pd, Pt or Au with oxygen or a halogen, so narrow a gap in r²SCAN+rVV10 was typically 45 to 65% narrower than HSE06's, which may itself be too wide."]}, "run_times": {"this_property": ["r²SCAN+rVV10 single point with band energies, 6 runs (24 atoms, 36 k-points): from 18 s (bands at 24 k-points) to 90 s (bands at 320 k-points) on 16 vCPUs (AMD EPYC), summing to 6.1 min.", "BoltzTraP2, band interpolation and Boltzmann transport (24 atoms, 8 bands, 531 irreducible k-points): 11 s on 4 vCPUs (AMD EPYC).", "Together these used 99 vCPU-minutes."]}}